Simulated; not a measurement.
{"formula": "LaYPt2Ga2", "space_group": "P-3m1", "property": "surface energy and work function", "of": {"face": "(0 1 -1 2)", "termination": "Pt, with Ga at 0.30 Å beneath it as cut"}, "method": {"name": "r²SCAN on a slab", "program": "dft", "known_error": "In our r²SCAN tests, work functions were 0.2 eV too low on average and up to 0.7 (37 faces of 16 crystals), and five elements' mean surface energies within 21% of measurement; compounds' are untested."}, "notes": ["The surface stress is rough: in our test on one face of a metal, it went from 0.8 to 1.9 N/m with the mesh and the thickness.", "The cut breaks 8.4 La–Ga (3.30 Å), 8.4 Pt–Ga (2.57 to 3.28 Å), 8.4 Y–Pt (3.05 Å), 4.2 La–Pt (3.30 Å), 4.2 La–Y (3.71 Å) and 4.2 Y–Ga (3.05 Å) bonds per nm², for the two new faces together.", "The slab is bare and stoichiometric. A learned potential (PET-OMat) chose its cut and starting positions, from which r²SCAN relaxed it, with its middle held. A reconstruction may have been missed, and no other thickness was tried.", "The values leave out spin–orbit coupling."], "caution": "Some of these results are doubtful; see the notes after them.", "structure": {"cell": {"a": 4.456, "c": 7.411}, "sites": [["La", "1a", 0, 0, 0], ["Y", "1b", 0, 0, 0.5], ["Pt", "2d", "1/3", "2/3", 0.2783], ["Ga", "2d", "1/3", "2/3", 0.7213]], "relaxed_in": "r²SCAN", "starting_structure": "a calculated one from the Alexandria database", "slab": {"atoms": 30, "thickness_A": 13.4, "surface_cell": {"a": 4.46, "b": 10.7, "gamma": 90.0}}}, "values": {"surface_energy_J_per_m2": 1.07, "work_function_eV": 3.02, "tensile_surface_stress_averaged_over_directions_N_per_m": 1.3, "outer_atoms_move_out_from_slab_middle_A": {"Pt": -0.84}}, "ground_state": {"method": "r²SCAN", "program": "dft", "energy_above_hull_meV_per_atom": 25, "magnetic_order": "none"}, "notes_on_the_results": {"notes": ["Relaxing forms new Pt–Ga bonds of 2.81 Å in place of severed ones.", "Relaxed in a learned potential, the crystal itself gains a little by distorting, which may have lowered this surface energy by up to 0.04 J/m²."]}, "run_times": {"this_property": ["The learned potential PET-OMat, first guess at the structure, which DFT may not use (6 atoms): 11 s on 4 vCPUs (AMD EPYC).", "The learned potential PET-OMat, screening and relaxations of candidate slabs, 3 runs (at most 112 atoms): from 34 s (1 face) to 4.9 min (12 faces) on 16 vCPUs, summing to 6.2 min.", "r²SCAN relaxation in a fixed cell, 5 runs (cell with vacuum): from 18 s (12 atoms, 81 k-points, 6 steps) to 2.4 min (48 atoms, 25 k-points, 7 steps) on 16 vCPUs (Intel Xeon), summing to 7.3 min.", "r²SCAN single point, 6 runs: from 33 s (12 atoms, 819 k-points) to 2.8 min (48 atoms, 56 k-points, cell with vacuum) on 16 vCPUs (Intel Xeon), summing to 7.6 min.", "r²SCAN single point, 4 runs: from 28 s (6 atoms, 1,521 k-points) to 2.3 min (6 atoms, 1,950 k-points) on 4 vCPUs (Intel Xeon), summing to 5.7 min.", "Together these used 6.0 vCPU-hours.", "These runs were for 5 cuts of its faces together."]}}